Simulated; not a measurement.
{"property": "core-level binding energies and their shifts (XPS)", "surface": "Si₀.₅Ge₀.₅(100)-(2×1), with one H on each dimer atom", "species": "O2 (oxygen), after a reaction on the surface. 2 of its O are each bonded to 1 Si of the surface. It has gone into one of the slab's bonds. Within the slab 1 Si–Si bond opened.", "structure_from": "r²SCAN+rVV10 in our DFT code relaxed it, after a search with a learned potential. That search was for the whole adsorbate and met this product on the way, so other products may lie lower, and the barrier to it wasn't calculated. In that functional it lies at -2.07 eV from the clean slab and the free adsorbate.", "series": ["Core levels of the products of the adsorption of light diatomic gases on Si₀.₅Ge₀.₅(100)-(2×1), with one H on each dimer atom, changing the molecule", "Core levels of the products of the adsorption of oxidants on Si₀.₅Ge₀.₅(100)-(2×1), with one H on each dimer atom, changing the oxidant", "Core levels of the products of the adsorption of O2 on H-ended (100) faces, changing the semiconductor", "Core levels of the products of the adsorption of O2 on Si₀.₅Ge₀.₅(100), changing how the surface is ended"], "slab": "The slab was cut from the bulk crystal, with 7 atomic layers and an H-capped back. The lowest 2 layers and their H are held. Here its cell has 28 Si, 28 Ge, 24 H and 2 O in all, on 1.22 nm², which makes 0.82 of the added species per nm². The alloy is one random arrangement, with each layer half Ge and every dimer Si–Ge, whereas Ge gathers at a real face.", "definition": "A binding energy is the energy that takes one electron out of that atom's core shell, with the other electrons relaxed and the nuclei held, as in the main line of an X-ray photoelectron spectrum (XPS). It counts from the clean face's vacuum level, with the substrate's own lines held where they are on the clean face, as spectra are aligned in practice. A measured spectrum counts from the sample's Fermi level, and so lies several eV lower, so it's the distances between the lines here, the substrate's included, that compare with one. A shift is this line less the other, so that a positive one is a higher binding energy. Its initial-state part is the change in the depth of the shell's Kohn–Sham level without a hole, and its final-state part is the rest, which is negative where the hole is better screened. Satellites, multiplets and vibrations are left out.", "method": "Plane-wave PAW DFT in VASP 6.6.1, in r²SCAN, HSE06 and PBEsol, all on that one structure, with a cutoff of 450 eV, real-space projectors, Gaussian smearing of 0.05 eV, a shifted 2×2 mesh, and the Coulomb kernel cut off across the vacuum. The PAW files are Si_GW, Ge_d, H and O. Each energy is the difference of two self-consistent total energies, with and without the hole (ΔSCF). The hole is spherical and has no spin, and the rest of the core is frozen. The runs have no spin. The electron leaves the slab. Our own classical correction turns the thin slab, with a hole in every cell, into a thick solid with one hole. It treats the hole as a charge in a layered dielectric (after Komsa and Pasquarello, Phys. Rev. Lett. 110, 095505, 2013), whose permittivity is the slab's own answer to a field in r²SCAN. With a hole the bands' fillings are held, with few or no empty bands, so VASP's warnings of too few bands and of their order are expected. The energy is minimised until a step gains under 3 meV, or for at most 16 steps (twice, if those still gain over 30), in PBEsol from the ground state's orbitals, and then in each other functional from the last one's. That aims at the state which grows out of the ground state, though where the hole pulls an empty level down, electrons can drift into it. Ge's 3d shell is in the valence, so a hole in its 3p shell stands in for one in 3d. HSE06 took one point of that mesh, plus r²SCAN's change from there to the whole mesh. Charges are Bader's, from critic2, and count the hole's own. They're only a rough guide to a shift, since a hole makes its atom's basin swell, and the border between two atoms of one element moves easily. So a species' gain of Bader electrons overstates what the hole draws from the slab, most of all where its atom is bonded to the surface. A bond here is a distance within about 0.4 Å of the sum of two covalent radii.", "scale": "The calculation gives only differences, so each functional is made to match one measured line of each element, which no shift depends on: O 1s at 539.9 eV in H2O gas (as given by Ozaki et al., 2016); Si 2p3/2 at 107.1 eV in SiH4 gas (our estimate from the 107.3 eV that Ozaki et al., 2016 give for Si 2p, which we take for the doublet's centre); Ge 3d5/2 at 36.85 eV in GeH4 gas (our estimate from the unresolved doublet's 36.9 eV in Perry and Jolly, 1973, on a later calibration).", "known_errors": "Our lab check was on bare and ended faces of Si, Ge, diamond and SiC, small organic molecules on Si and Ge, and bare III–V faces. r²SCAN missed 31 measured shifts between two lines of one element in one sample by 0.12 eV on average, or 25% of their mean size (HSE06 by 0.12 eV and PBEsol by 0.14 eV), and by 0.6 at most, and had the right sign in 24 of the 25 of 0.2 eV or more. It missed 6 distances between lines of unlike elements by 0.17 eV on average, or 0.06% (HSE06 by 0.16 eV and PBEsol by 0.24 eV), and by 0.3 at most. In a change of those from one species or surface to another it missed by 0.23 eV, or 25% of the changes' mean size. That met our own marks. On the molecules by which we chose the PAW files, r²SCAN's shifts differed on average from those of all-electron PySCF, whose whole core relaxes, by 0.03 eV for O (2%; 8 molecules; 0.05 eV in the final-state part alone), 0.18 eV for Si (7%; 6 molecules; 0.11 eV in the final-state part alone) and 0.04 eV for Ge (1%; 5 molecules; 0.10 eV in the final-state part alone). In tests on a few insulators and semiconductors, a line moved by 0.03 eV on average and 0.16 at most with the holes twice as far apart, at the same coverage (21 holes, in PBEsol); by 0.03 eV on average and 0.10 at most with a thicker slab (9 holes, in PBEsol); by 0.01 eV on average and 0.08 at most with a finer k-mesh (15 holes, in PBEsol); by 0.03 eV on average and 0.13 at most with a cutoff of 600 eV and exact projectors (9 holes, in r²SCAN). Between our thin slabs of one compound, the distance of the substrate's own lines from each other varies by up to about 0.4 eV (0.7 in SrTiO₃). No shift of a surface species from a free molecule was checked against measurements, and such a one also has the error of the face's vacuum level. The lines are for this coverage, and include the field of the species in the other cells. In three PBEsol tests outside metals, a quarter of the coverage moved a line by 0.14 to 0.37 eV, or 14 to 27% of the species' change to the vacuum level. A line also depends on its structure: bonds 0.02 Å shorter moved one molecule's Hf 4f by 0.22 eV.", "substrate": {"about": "Its own lines are of a hole on one atom near the clean slab's middle, which is only 4 Å under its outermost atoms, moved by their initial-state shifts to the mean of that element's atoms there.", "binding_energy_eV": {"Si 2p3/2": {"r²SCAN": 103.95, "HSE06": 104.0, "PBEsol": 104.08}, "Ge 3d5/2": {"r²SCAN": 33.63, "HSE06": 33.68, "PBEsol": 33.69}}, "standard_deviation_of_those_atoms'_levels_in_r²SCAN_eV": {"Si": 0.18, "Ge": 0.12}, "electronic_permittivity_in_the_slab's_middle_in_r²SCAN": 12.2, "change_of_the_vacuum_level_from_the_clean_face's_in_r²SCAN_eV": 0.14}, "lines": [{"line": "O 1s", "atom": "O1", "which_is": "O in O2, bonded to O, and to Si of the surface", "atoms_like_it_with_itself": 2, "bond_lengths_ang": {"O": [1.49], "surface Si": [1.68]}, "height_over_the_clean_face's_outermost_heavy_atom_ang": 0.9, "doubt": "Its energy was slow to settle, probably as electrons drifted into a level that the hole pulls down. So every functional's value may include some or all of that transfer, and a measured line may be split, or lie higher. ", "binding_energy_eV": {"r²SCAN": 536.31, "HSE06": 536.48, "PBEsol": 536.31}, "shifts": [{"from": "free H2O's O bonded to 2 H", "eV": {"r²SCAN": -3.59, "HSE06": -3.42, "PBEsol": -3.59}, "initial-state_part_in_r²SCAN_eV": 1.5, "final-state_part_in_r²SCAN_eV": -5.09}], "in_r²SCAN": {"bader_charge_without_and_with_the_hole_e": [-0.84, -0.56], "species'_gain_of_bader_electrons_with_the_hole": 0.62, "range_of_the_like_atoms'_initial-state_shifts_from_this_one_eV": [0.0, 0.23], "correction_for_the_hole's_images_already_included_eV": 2.26}}, {"line": "Si 2p3/2", "atom": "Si2", "which_is": "surface Si bonded to 2 Si and Ge, and to O of the species", "atoms_like_it_with_itself": 1, "bond_lengths_ang": {"Si": [2.35, 2.39], "Ge": [2.39], "species O": [1.69]}, "height_over_the_clean_face's_outermost_heavy_atom_ang": -1.4, "binding_energy_eV": {"r²SCAN": 104.71, "HSE06": 104.78, "PBEsol": 104.74}, "shifts": [{"from": "the substrate's own line", "eV": {"r²SCAN": 0.75, "HSE06": 0.78, "PBEsol": 0.66}, "initial-state_part_in_r²SCAN_eV": 0.43, "final-state_part_in_r²SCAN_eV": 0.32}], "in_r²SCAN": {"bader_charge_without_and_with_the_hole_e": [0.86, -0.09], "correction_for_the_hole's_images_already_included_eV": 2.19}}, {"line": "Si 2p3/2", "atom": "Si3", "which_is": "surface Si bonded to H and 2 Ge, and to O of the species", "atoms_like_it_with_itself": 1, "bond_lengths_ang": {"H": [1.49], "Ge": [2.41, 2.42], "species O": [1.68]}, "height_over_the_clean_face's_outermost_heavy_atom_ang": 0.6, "binding_energy_eV": {"r²SCAN": 104.94, "HSE06": 104.99, "PBEsol": 104.92}, "shifts": [{"from": "the substrate's own line", "eV": {"r²SCAN": 0.99, "HSE06": 0.99, "PBEsol": 0.84}, "initial-state_part_in_r²SCAN_eV": 0.44, "final-state_part_in_r²SCAN_eV": 0.55}], "in_r²SCAN": {"bader_charge_without_and_with_the_hole_e": [1.64, 0.92], "correction_for_the_hole's_images_already_included_eV": 2.31}}], "agreement_of_the_functionals": {"shifts_whose_sign_they_agree_on": 3, "shifts_whose_sign_they_disagree_on": 0, "their_mean_span": "0.14 eV, or 8% of the shifts' mean size"}, "clean_face's_top_atoms'_binding_energies_in_r²SCAN_eV": ["Si bonded to H and 3 Ge, 0.0 Å deep: 104.17", "Si bonded to H, Si and 2 Ge, 0.1 Å deep: 104.14", "Si bonded to H, 2 Si and Ge, 0.1 Å deep: 104.13", "Si bonded to Si and 3 Ge, 1.3 Å deep: 103.95"], "structure": {"about": "In Å, with z along the outward normal. The atoms with lines are numbered, and the rest of the species and the slab's nearest atoms follow.", "cell_ang": [[11.067, 0.0, 0.0], [0.0, 11.067, 0.0], [0.0, 0.0, 22.0]], "atoms": ["O1 0.00 0.00 0.00", "Si2 0.78 1.14 -2.24", "Si3 -0.32 -1.62 -0.30", "O -0.49 0.72 -1.21", "H -0.83 -2.15 1.00", "Si -0.70 2.44 -3.52", "Si 1.95 -0.44 -3.60", "Ge 2.61 1.88 -0.91", "Ge -1.97 -1.98 -2.02", "Ge 1.66 -2.91 -0.81", "H 2.17 2.29 0.50", "H 2.26 -3.47 0.49", "Ge -3.00 -3.88 -0.92"]}, "run_times": ["the ground state of a slab in VASP, in PBEsol and then r²SCAN, with its answer to a field (82 atoms): 679 s on 16 vCPUs (AMD EPYC).", "the ground state of a slab in VASP, in PBEsol and then r²SCAN and then HSE06 (82 atoms): 1,242 s on 16 vCPUs (AMD EPYC).", "a core hole of a slab in VASP, in PBEsol and then r²SCAN, 3 runs (82 atoms): 402 to 578 s each on 16 vCPUs (AMD EPYC).", "a core hole of a slab in VASP, in PBEsol and then r²SCAN and then HSE06, 3 runs (82 atoms): 726 to 829 s each on 16 vCPUs (AMD EPYC)."]}